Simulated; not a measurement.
{"formula": "HfC", "space_group": "Fm-3m", "property": "the formation energy and the cohesive energy", "method": {"name": "the RPA on formation and cohesion, starting from the crystal as relaxed in r²SCAN", "program": "VASP 6.6.1", "as_run": ["VASP calculated the energy by the RPA, with exact exchange, on r²SCAN's orbitals, for the structure that r²SCAN relaxed, and moved no atom."], "by_quantity": ["formation energy, cohesive energy: RPA"], "in_general": "Exact exchange plus correlation in the random-phase approximation (RPA), on r²SCAN's orbitals, for the relaxed crystal, its elements and most free atoms, without vibrations. It takes metals and magnets. In our tests it missed 41 measured formation enthalpies by 0.05 eV per atom on average, and r²SCAN by 0.07. Twelve light insulators' cohesive energies were 0.1 to 0.4 eV per atom below the measurements in Goldzak et al. (2022). VASP gives the exchange and correlation energies. In a second check, our DFT code repeats them for the crystal and most elements, but no free atom. Our own scripts combine and extrapolate runs with several cutoffs, k-meshes, boxes and frozen cores.", "caveats": ["The error is judged from the changes with the k-mesh and from tests against a second program. The cohesive energy's error also has an allowance for the free atoms, which is largest, and partly a guess, for an open d shell. Both errors leave out the RPA's own error.", "The RPA's orbitals, r²SCAN's and not PBEsol's, were chosen here partly because they matched measured energies and volumes slightly better, in tests that may have included this crystal."]}, "notes": ["VASP calculated the energy by the RPA, with exact exchange, on r²SCAN's orbitals, for the structure that r²SCAN relaxed, and moved no atom.", "The error is judged from the changes with the k-mesh and from tests against a second program. The cohesive energy's error also has an allowance for the free atoms, which is largest, and partly a guess, for an open d shell. Both errors leave out the RPA's own error. The calculations went as far as 216 k-points for HfC."], "values": {"formation_energy_by_the_RPA_in_eV_per_atom": -1.04, "cohesive_energy_by_the_RPA_in_eV_per_atom": 7.77}, "structure": {"cell": {"a": 4.641}, "sites": [["Hf", "4a", 0, 0, 0], ["C", "4b", 0.5, 0.5, 0.5]], "relaxed_in": "r²SCAN", "starting_structure": "a calculated one from the Materials Project"}, "notes_on_the_results": {"notes": ["Formation energy by the RPA: −1.04 ± 0.03 eV per atom, from hcp Hf (space group P6_3/mmc) and graphite (space group P6_3/mmc), whose energies were found beforehand. Solid Hf and C are as r²SCAN+rVV10 relaxed them.", "r²SCAN itself gives a formation energy of −1.086 eV per atom.", "Cohesive energy by the RPA: 7.77 ± 0.14 eV per atom, from free atoms, without zero-point motion. For comparison, it gives 6.3 ± 0.3 for hcp Hf and 7.10 for graphite, in eV per atom.", "r²SCAN itself gives a cohesive energy of 8.07 eV per atom. All of these leave out spin–orbit coupling, which lowers a free atom of Hf, whose shell is open. That alone would make a measured cohesive energy lower."], "on_the_method": {"uncertainty_of_the_calculation": {"formation energy": "0.03 eV per atom", "cohesive energy": "0.14 eV per atom"}}}, "run_times": {"this_calculation": ["Choice of k-meshes: 1 s on 4 vCPUs (Intel Xeon).", "VASP, r²SCAN ground state (2 atoms, 18×18×18 k-mesh): 29 s on 16 vCPUs (Intel Xeon).", "VASP, RPA@r²SCAN total energy with its ground state (2 atoms, 32 k-points, 540 eV cutoff, all bands, 360 eV response cutoff): 74 s on 16 vCPUs (Intel Xeon).", "VASP, RPA@r²SCAN total energy at reduced cutoffs with its ground state, 3 runs (2 atoms, 400 eV cutoff, bands to 220 eV, 150 eV response cutoff): from 26 s (32 k-points) to 85 s (6×6×6 k-mesh) on 16 vCPUs (AMD EPYC), summing to 2.5 min.", "Together these used 67 vCPU-minutes."]}}